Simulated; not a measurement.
{"property": "capture of carriers at a defect's level", "host": "bixbyite In₂O₃", "formula": "In2O3", "space_group": "Ia-3", "defect": "Sn on a site of In next to a vacancy of O", "symbol": "Sn_In–v_O", "level": "(+3/+2)", "lies_on": "site 2 of In's 2 kinds (6 O at a mean 2.19 Å in the crystal)", "series": ["Capture at the levels of Sn_In–v_O in bixbyite In₂O₃", "Capture at the (+3/+2) level of Sn_In in bixbyite In₂O₃, alone and with a neighbouring defect", "Capture at the (+3/+2) level of v_O in bixbyite In₂O₃, alone and with a neighbouring defect"], "method": "Every value is calculated by DFT, and not measured, in our plane-wave PAW DFT code. Each is under its method's name: the screened hybrid HSE06; DD-r²SCAN, which is r²SCAN with a share of 1/ε∞ = 0.232 of unscreened exact exchange; the middle-range hybrid HISS; or plain r²SCAN, whose gap is too narrow. The cell has 160 sites, on r²SCAN's lattice, with one mean-value k-point and smooth cutoffs centred on 510 eV (HSE06 and HISS) and 540 eV (DD-r²SCAN and r²SCAN). Each charge's start came from a search of many sites, shapes and spins in r²SCAN and HSE06, on an earlier build. HSE06 relaxed those starts. To find two states that a downhill path joins, one charge's structure is then given the other charge and relaxed. Each method relaxed both states at those spins, and followed each along the line through the minima, with closed shells kept unpolarised. Lower electronic states were searched for at both minima's structures, and not at the other points. The points take a looser SCF tolerance than the default, which moved a test's energy by under 0.2 meV. Where the carrier leaves its orbital on the defect, the difference of the two curves is extended as a straight line. Levels have Kumagai and Oba's correction (Phys. Rev. B 89, 195205), and count from that method's own band edges. The ions beyond the cell are added, as a second vibration that a point charge displaces, to the relaxation energies, Huang–Rhys factors, light, barriers and cross-sections. Cross-sections follow Alkauskas, Yan and Van de Walle (Phys. Rev. B 90, 075202), on each method's anharmonic curves. All take HSE06's electron–phonon coupling with the bands within 26 meV of the edge, uncorrected for the cell's charge, and a point charge's Sommerfeld factor at HSE06's harmonic mean mass. That analysis is by our own code. There is no spin–orbit coupling, dispersion term, vibrational entropy or narrowing of the gap by vibrations.", "lab_check": {"result": "This kind missed most of the marks that were set before it was compared with measurements. Only its levels passed. The figures are HSE06's, mostly for Si, Ge and GaN, and no gate oxide or silicon nitride was checked.", "levels": "Passed in HSE06 and DD-r²SCAN, and missed in the other two. 55 of 57 were found, and missed by 0.13 eV on average (10% of the gap), and by up to 0.67. DD-r²SCAN's missed by 0.13, HISS's by 0.18 and r²SCAN's by 0.28. Differences within a host missed by 0.14 eV, which is 90% of their mean size, though those over 0.2 eV had the right sign in 93% of pairs. The only three in oxides (Ga₂O₃ and ZnO) were all about 0.4 eV too shallow (34 to 71% of their depth). HSE06's gaps of GaN and AlN are 8% too narrow, and the other hybrids' 5 to 16% too wide. Oxides' gaps may be further off.", "relaxation_energies": "Missed. 20 were too large by 0.17 eV on average (53% of the measured mean), as an offset and not a factor, and the other hybrids' were larger still. In GaN about 0.07 eV of that comes from how the measured ones are defined. Changes within a host were good to 28%, and those over 0.1 eV had the right sign in 96% of pairs. Ten phonon energies were 37% too low, largely as they leave out the ions beyond the cell.", "light": "Missed. All 16 energies were too low, by 0.45 eV on average (17%; DD-r²SCAN's missed by 12% and HISS's by 11%) and by up to 1.3 in ZnO, though changes over 0.2 eV within a host all had the right sign. Ten widths in GaN were within 11% on average, but their order was unreliable.", "cross_sections": "Missed badly. 30 of 44 got a value. The 16 that release under three times their relaxation energy were off by a median factor of 10, and by up to 10⁵. The other 14 were off by a median factor of about 6,000, and by up to 10¹⁰ or more, nearly all too low, as were all 7 at attractive centres.", "barriers": "Missed. The cross-sections' own had a value for only 11, which missed by 0.02 eV on average, or as much as their size. Of the 16 classical barriers on the curves, 8 were under 0.1 eV, and the rest were 0.12 to 2.3 eV. So a high barrier or a small cross-section here doesn't show that the real capture is slow."}, "known_error": "A random sample, of 69 levels of 25 defects, was repeated in HSE06 in a cell about twice as large, at one k-point. In gaps over 2 eV the levels moved by 0.3% of the gap on average, the relaxation energies by 1.5% of their mean and the barriers by 5% of theirs. In narrower gaps those were 1.3%, 7% and 27%, the last mostly in a few cases. Cross-sections typically moved under twofold, but at worst by over 10⁵ (in Ge). By the later, fuller set of those repeats, about one in nine distances between the minima, and one in seven Huang–Rhys factors, moved by 10% or more. Searching 26 crossings in all coordinates changed their barriers by about 20% of their mean, and lowered 5 by over 0.1 eV. In a small cell, VASP's HSE06 repeated 172 sums of the two relaxation energies to 0.3% of their mean in the wider gaps, and to 0.5% in the narrower. In one more it ended in another electronic state, and was 55% higher. A barrier that rests on an extended curve is rough. Searching 61 defects again, with three times the random moves, found a lower state at 7 of their 183 stable charges (4%).", "definitions": "Q is the mass-weighted distance along the straight line from the higher charge's minimum (x = 0) to the lower's (x = 1). A charge's relaxation energy is its energy at the other's structure above its own minimum. Its phonon energy is from the cell's curvature along Q about that minimum, and its Huang–Rhys factor counts the phonons in its relaxation. A barrier on the curves is the least classical energy at which the two states meet, with the carrier at its band's edge. Tunnelling or a crossing off the line can make a real activation energy far lower, and a repulsive centre's field adds to it. Marcus's is (released − λ)²/4λ, for the mean relaxation energy λ, where the two are within twofold. A capture is inverted if it releases more than the final charge's relaxation energy. Light's energies are vertical ones, between the level and that band's edge. They're given where they lie in the gap and both charges keep the carrier on the defect, and don't show that it glows. A width is at half height, for a Gaussian. It takes one vibration along the line for all those in the cell, and so is narrower than they would give wherever soft and stiff ones both take part. A cross-section is for direct capture by many phonons alone, into one final structure, and is the coefficient over √(3kT/m), with the density-of-states mass. It leaves out capture through excited or hydrogen-like states, other vibrations, Auger capture and light, so a real one can be far larger. The carrier is taken to be in its band, though many oxides trap holes by themselves. A host's atom between the sites, with an empty site beside it, has sometimes just swung aside by about 1 Å, with its bonds whole. A small v is a vacancy.", "notes_with_values_in_HSE06_unless_they_name_another_method": ["In this host HSE06 traps a hole with no defect, about 0.12 eV from its band's edge. So a defect binds one only by as much as its level is deeper than that.", "Some of these results are doubtful; see the notes after them."], "band_gap_eV": {"HSE06": 2.6, "DD-r²SCAN": 3.52, "HISS": 3.55, "r²SCAN": 1.67}, "level_above_valence_band_eV": {"HSE06": 2.2, "DD-r²SCAN": 2.72, "HISS": 2.91, "r²SCAN": 1.36}, "distance_between_the_minima_u½Å": {"HSE06": 2.03, "DD-r²SCAN": 2.5, "HISS": 2.59, "r²SCAN": 1.85}, "longest_move_of_an_atom_Å": {"HSE06": 0.14, "DD-r²SCAN": 0.17, "HISS": 0.18, "r²SCAN": 0.12}, "part_of_each_relaxation_energy_from_ions_beyond_the_cell_eV": 0.22, "states": [{"charge": 3, "net_spin_μB": 0, "structure_in_HSE06": "One Sn lies on a 6-fold site of In, with 5 O at 1.97 to 2.09 Å. A 4-fold site of O is empty, 2.40 Å from the Sn.", "relaxation_energy_eV": {"HSE06": 0.57, "DD-r²SCAN": 0.76, "HISS": 0.82, "r²SCAN": 0.48}, "phonon_energy_meV": {"HSE06": 26, "DD-r²SCAN": 27, "HISS": 27, "r²SCAN": 25}, "Huang_Rhys_factor": {"HSE06": 16.0, "DD-r²SCAN": 23.0, "HISS": 25.0, "r²SCAN": 13.0}}, {"charge": 2, "net_spin_μB": 1, "structure_in_HSE06": "One Sn lies on a 6-fold site of In, with 5 O at 1.99 to 2.11 Å. A 4-fold site of O is empty, 2.35 Å from the Sn.", "relaxation_is_a_rough_one_from_an_extended_curve_in": "HSE06, DD-r²SCAN, HISS and r²SCAN", "relaxation_energy_eV": {"HSE06": 0.47, "DD-r²SCAN": 0.55, "HISS": 0.58, "r²SCAN": 0.35}, "phonon_energy_meV": {"HSE06": 18, "DD-r²SCAN": 22, "HISS": 23, "r²SCAN": 16}, "Huang_Rhys_factor": {"HSE06": 17.0, "DD-r²SCAN": 18.0, "HISS": 19.0, "r²SCAN": 11.0}}], "electron_capture": {"reaction": "Sn_In–v_O(+3) + e⁻ → Sn_In–v_O(+2)", "centre": "attractive", "energy_released_eV": {"HSE06": 0.41, "DD-r²SCAN": 0.8, "HISS": 0.63, "r²SCAN": 0.31}, "barrier_rests_on_an_extended_curve_in": "HSE06, DD-r²SCAN, HISS and r²SCAN", "barrier_on_the_curves_eV": {"HSE06": 0.0, "DD-r²SCAN": 0.03, "HISS": 0.0, "r²SCAN": 0.0}, "Marcus's_barrier_eV": {"HSE06": 0.01, "DD-r²SCAN": 0.01, "HISS": 0.0, "r²SCAN": 0.01}, "absorbed_light_that_frees_the_carrier_eV": {"HSE06": 0.98, "DD-r²SCAN": 1.56, "HISS": 1.46, "r²SCAN": 0.79}, "no_cross_section": "No usable electron–phonon coupling was obtained."}, "hole_capture": {"reaction": "Sn_In–v_O(+2) + h⁺ → Sn_In–v_O(+3)", "centre": "repulsive", "energy_released_eV": {"HSE06": 2.2, "DD-r²SCAN": 2.72, "HISS": 2.91, "r²SCAN": 1.36}, "Marcus's_barrier_eV": {"HSE06": 1.34, "DD-r²SCAN": 1.64, "HISS": 1.73, "r²SCAN": 0.54}, "emitted_light_eV": {"HSE06": 1.63, "DD-r²SCAN": 1.96, "HISS": 2.09, "r²SCAN": 0.88}, "its_width_at_0_K_eV": {"HSE06": 0.4, "DD-r²SCAN": 0.43, "HISS": 0.45, "r²SCAN": 0.38}, "doubts_on_the_cross_section": "In HSE06 the capture releases over three times its relaxation energy, where one vibration gives far too little, and other routes usually take over. The coupling along the line is very weak, as it is where symmetry forbids it, so other vibrations, or a band just past the edge, may carry the capture. A point charge overstates the repulsion of so heavy or weakly screened a carrier.", "direct_multiphonon_cross_section_at_300_K_cm²": {"HSE06": "under 1e-24", "DD-r²SCAN": "under 1e-24", "HISS": "under 1e-24", "r²SCAN": "under 1e-24"}, "in_HSE06": {"coupling_eV_per_u½Å": 0.0016, "coupling_taken_at": "Sn_In–v_O(+2)", "Sommerfeld_factor_at_300_K": 2.3e-10}}, "agreement_between_methods": {"the_level_lies": {"in the gap's upper half": "HSE06, DD-r²SCAN, HISS and r²SCAN"}, "the_lower_barrier_on_the_curves_is": {"the electron's": "HSE06, DD-r²SCAN, HISS and r²SCAN"}, "the_electron's_capture_is": {"not inverted": "HSE06 and r²SCAN", "inverted": "DD-r²SCAN and HISS"}, "the_hole's_capture_is": {"inverted": "HSE06, DD-r²SCAN, HISS and r²SCAN"}, "range_of_λ_among_the_hybrids_as_percent_of_its_mean": 29}, "atoms_in_HSE06": {"orbital_that_takes_the_carrier": "By Löwdin's projections at x = 0.75 and one k-point, which can make like atoms differ, it has 9% on In1 (mostly p), 7% on In2 (mostly p) and 6% on Sn1 (mostly s), and 20% on the half of the atoms that is furthest from the defect.", "bonds_and_near_distances_that_change_most_Å_from_+3_to_+2": ["In2–In1 4.205 → 4.040", "In3–In1 4.257 → 4.118", "In1–Sn1 3.677 → 3.567", "In4–O3 2.455 → 2.362", "In8–O7 2.434 → 2.341", "In7–O3 2.359 → 2.281", "O4–In5 2.341 → 2.274", "O2–In6 2.404 → 2.360", "In1–O3 2.146 → 2.190"], "shortest_distances_between_a_vacancy's_neighbours_Å": ["In–Sn 3.61 → 3.53 (3.36 in the perfect crystal)", "In–Sn 3.68 → 3.57 (3.37 in the perfect crystal)", "In–In 3.70 → 3.60 (3.36 in the perfect crystal)", "In–Sn 3.71 → 3.63 (3.37 in the perfect crystal)", "In–In 4.20 → 4.04 (3.84 in the perfect crystal)", "In–In 4.26 → 4.12 (3.86 in the perfect crystal)"], "columns": "atom | place at x = 0, in Å from the defect's middle | move to x = 1, in Å | moments at x = 0 and 1, in μB | Bader charges likewise", "nearest_atoms": ["Sn1 | 0.66 -0.78 0.63 | -0.04 0.04 -0.01 | 0.00 0.10 | 2.49 2.37", "O1 | 2.12 -1.61 1.65 | -0.02 0.01 0.00 | 0.00 0.00 | -1.32 -1.33", "O2 | 1.84 0.35 -0.55 | 0.05 -0.01 0.01 | 0.00 0.04 | -1.31 -1.31", "O3 | -0.16 0.69 1.74 | 0.01 -0.02 0.14 | 0.00 0.05 | -1.30 -1.31", "O4 | -0.18 -1.78 -0.93 | 0.02 -0.06 0.00 | 0.00 0.04 | -1.30 -1.30", "O5 | -0.59 -2.04 1.74 | -0.02 0.00 0.00 | 0.00 0.01 | -1.31 -1.31", "In2 | -1.70 -0.78 -2.11 | 0.01 0.06 0.06 | 0.00 0.10 | 1.92 1.82", "In3 | 1.09 1.65 -2.14 | -0.05 -0.02 0.04 | 0.00 0.06 | 1.93 1.87", "O6 | -0.26 0.34 -3.21 | -0.01 0.00 -0.05 | 0.00 0.03 | -1.29 -1.30", "O7 | -2.47 2.86 -0.65 | -0.05 0.07 0.00 | 0.00 0.03 | -1.31 -1.31", "In4 | -1.67 -0.68 3.11 | 0.01 0.02 0.01 | 0.00 0.01 | 1.97 1.97", "In5 | 0.94 -3.55 -1.98 | -0.01 0.01 0.00 | 0.00 0.01 | 1.97 1.97", "In6 | 3.47 -0.68 -1.99 | -0.01 0.01 0.00 | 0.00 0.01 | 1.98 1.97", "In7 | 0.94 2.28 3.09 | -0.01 -0.01 0.00 | 0.00 0.01 | 1.97 1.97", "In8 | -3.83 4.46 0.58 | 0.01 -0.01 -0.01 | 0.00 0.01 | 1.97 1.97"]}, "curves_in_HSE06": {"columns": "x | Q in u½Å | the cell's energy in eV above its own minimum, of Sn_In–v_O(+3) | of Sn_In–v_O(+2). Brackets mark a point that the curve leaves out, as one charge's electrons are changing their state there or before it, and a dash one that wasn't obtained.", "points": ["-2.82 | -5.72 | 2.596 | (2.833)", "-2.06 | -4.17 | 1.395 | (1.638)", "-1.33 | -2.70 | 0.595 | (0.831)", "-0.64 | -1.30 | 0.138 | (0.341)", "0.00 | 0.00 | 0.000 | (0.112)", "0.25 | 0.51 | 0.021 | (0.064)", "0.50 | 1.01 | 0.086 | (0.031)", "0.75 | 1.52 | 0.194 | 0.008", "1.00 | 2.03 | 0.346 | 0.000", "2.04 | 4.14 | 1.454 | 0.246", "2.57 | 5.21 | 2.294 | 0.626", "3.24 | 6.57 | (3.619) | 1.411", "3.94 | 7.98 | (5.245) | 2.603"]}, "host_crystal": {"primitive_cell_Å": ["5.0785 5.0785 5.0785", "5.0785 -5.0785 -5.0785", "-5.0785 5.0785 -5.0785"], "supercell_matrix": [[-1, 1, 0], [-1, -1, -2], [-1, -2, -1]], "nearest_image_Å": 14.4, "means_over_directions_in_r²SCAN": {"optical_permittivity": 4.31, "static_permittivity": 10.5, "mean_longitudinal_optical_phonon_meV": 70}, "masses_of_one_band_and_valley_in_HSE06": {"electron": {"density_of_states": 0.22, "harmonic_mean": 0.22}, "hole": {"density_of_states": 5.0, "harmonic_mean": 4.4}}}, "notes_on_the_results": {"notes_with_values_in_HSE06_unless_they_name_another_method": ["Sn_In–v_O(+2) is never the lowest charge (a negative U), by at least 0.07 eV: +3 and +1 are equal at 2.12 eV from the valence band's edge.", "In the search for starts this pair at +3 and +2 lay above its separated parts at every Fermi level, so there it isn't bound, and would last only while they can't move."]}, "run_times": ["HSE06 relaxation and search for lower electronic states in our DFT code, 3 runs (159 atoms): 24 to 30 s each on one H100.", "HSE06 in our DFT code: both charges' relaxations, the points of both curves, and the searches for lower electronic states (159 atoms): 213 s on one H100.", "HSE06 relaxation of the perfect supercell, and band edges in the primitive cell, in our DFT code (160 atoms): 18 s on one H200.", "HSE06 electron–phonon couplings with the band edges in our DFT code (159 atoms): 146 s on one H100.", "DD-r²SCAN in our DFT code: both charges' relaxations, the points of both curves, and the searches for lower electronic states (159 atoms): 230 s on one H100.", "DD-r²SCAN relaxation of the perfect supercell, and band edges in the primitive cell, in our DFT code (160 atoms): 17 s on one H100.", "HISS in our DFT code: both charges' relaxations, the points of both curves, and the searches for lower electronic states (159 atoms): 243 s on one H100.", "HISS relaxation of the perfect supercell, and band edges in the primitive cell, in our DFT code (160 atoms): 38 s on one H200.", "r²SCAN in our DFT code: both charges' relaxations, the points of both curves, and the searches for lower electronic states (159 atoms): 1,026 s on 32 vCPUs (Intel Xeon 6975P-C).", "r²SCAN relaxation of the perfect supercell, and band edges in the primitive cell, in our DFT code (160 atoms): 28 s on 32 vCPUs (AMD EPYC)."]}